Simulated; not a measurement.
{"formula": "NaVSi2O6", "space_group": "C2/c", "property": "the elastic constants, and the bulk, shear and Young's moduli", "method": {"name": "small strains, starting from the crystal as relaxed in optB86b-vdW", "program": "VASP 6.6.1", "run_in": "optB86b-vdW", "as_run": ["VASP strained the relaxed crystal, in optB86b-vdW."], "in_general": "The cell is strained slightly along each independent direction, its atoms are relaxed, and the elastic constants are read from the stresses, in the ground state's own method and magnetic order. The moduli are Hill's means for a dense polycrystal at 0 K. They say how a perfect crystal gives at first, and nothing of when it yields or breaks. Our DFT code, VASP or ABINIT gives the forces and stresses, and our own scripts fit the constants to them. Outside our DFT code they also relax the atoms, and they correct VASP's stress for its cutoff.", "caveats": ["The ground state's runs didn't search the filling of the open d or f shell, so a state of lower energy, perhaps with a gap, may have been missed."]}, "notes": ["VASP strained the relaxed crystal, in optB86b-vdW."], "caution": "Some of these results are doubtful; see the notes after them.", "values": {"bulk_modulus_in_GPa": null, "shear_modulus_in_GPa": null, "Young's_modulus_in_GPa": null}, "structure": {"cell": {"a": 9.74, "b": 8.731, "c": 5.265, "beta": 106.68}, "sites": [["Na", "4e", 0, 0.1962, 0.25], ["V", "4e", 0, 0.5905, 0.25], ["Si", "8f", 0.2077, 0.0931, 0.7665], ["O", "8f", 0.1162, 0.4169, 0.1397], ["O", "8f", 0.1388, 0.2606, 0.6912], ["O", "8f", 0.146, 0.0134, 0.9962]], "relaxed_in": "optB86b-vdW", "starting_structure": "a measured one from the Crystallography Open Database"}, "notes_on_the_results": {"notes": ["Stiffness: no reliable result. A strained cell lies 1.3 meV per atom lower than it would if its stress were linear in the strain, so the stresses give no reliable elastic constants. That can happen where a strain lets an open shell's orbitals or spins settle into another state, or where the crystal is near an instability.", "A linear fit to the stresses all the same gives, in GPa, C₁₁ = 217, C₁₂ = 87.2, C₁₃ = 56.3, C₂₂ = 187, C₂₃ = 60.2, C₃₃ = 225, C₄₄ = 36.3, C₅₅ = 49.0, C₆₆ = 72.1, C₁₅ = 16.8, C₂₅ = 12.4, C₃₅ = 14.9, C₄₆ = 22.6 (atoms relaxed under strains of about 2%, x along a and y in the plane of a and b). Hill's mean of those gives a bulk modulus of 113 GPa and a shear modulus of 54.4 GPa. These numbers may be far off, and don't count as results."]}, "run_times": {"this_calculation": ["The learned potential PET-OMat, finite-difference Hessian to precondition DFT's relaxation, 9 runs (20 atoms): 12 to 13 s each on 4 vCPUs, summing to 1.9 min.", "VASP, optB86b-vdW relaxation in a fixed cell for the elastic constants, 9 runs (20 atoms, 891 k-points, spin-polarised): from 54 min (4 steps) to 9.2 h (5 steps) on 32 vCPUs (AMD EPYC), summing to 31 h.", "VASP, optB86b-vdW single point for the elastic constants (20 atoms, 891 k-points, spin-polarised): 2.6 h on 32 vCPUs (AMD EPYC).", "Together these used 1074 vCPU-hours."]}}